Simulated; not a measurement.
{"fragment": "SiHI2", "formula": "SiHI2", "covered_by": "O*, 8 in the cell, or 5.9 a nm²", "face": "Mo₃Si(110)", "about": "Part of a network of reactions for the thermal atomic layer deposition of Mo3Si on itself. The slab was cut from the crystal at rev-vdW-DF2's lattice (a = 4.891 Å), and is 6.7 Å thick, with its lowest 44% of atoms held and Si outermost. In rev-vdW-DF2 it had the lowest surface energy of 15 endings of 5 low-index faces that aren't polar, each in its smallest cell, at chemical potentials midway between those of the film's equilibria with its two neighbouring solids. In rev-vdW-DF2's tests of this slab with Cl, CO and an adatom, a finer k-mesh than the energies' moved an energy of adsorption by up to 0.008 eV (0.5%), a wider cell (where the site was the same) by 0.005 eV (0.3%), and more held layers by 0.05 eV (3.1%), where the percentages are of those energies' mean size.", "method": "Plane-wave PAW DFT in our DFT code. rev-vdW-DF2 made the structures and vibrations, from starts that learned potentials proposed, and r²SCAN+rVV10, optB88-vdW and RPBE are single points on those structures. optB88-vdW is close kin to rev-vdW-DF2, so their agreement shows little. RPBE has no dispersion, so it binds large fragments too weakly, to the slab and to each other. A star marks what is adsorbed. Energies are electronic, with no zero-point energy unless they say so. PET-MAD ran with D3 dispersion. The slab is Mo48Si24, with its lowest 32 atoms held, in a cell of 1.35 nm² by 22.5 Å, with a dipole correction. Its k-mesh is 2×2 shifted for structures and 3×3 shifted for energies, which are extrapolated from a Gaussian smearing of 0.2 eV. Each energy had a search for lower electronic states. rev-vdW-DF2's also tested for a magnet, and the other methods have spin only where it found one. In a bond or a structure the slab's atoms are marked (s) and the layer's (l), and z is from the slab's highest atom under the layer alone. Atoms count as bonded within 1.22 times the sum of their covalent radii plus 0.1 Å, and hollows of different stacking aren't told apart. Wavenumbers are with the slab held still, so by the reduced mass the stretch of a bond to one of its atoms is too low, by up to about half where that atom is much the lighter. The layer is held still too, so the stretch of a heavy atom's bond to one of its light atoms can be several times too low. The layer's copies are spectators, and whatever the equation names is added to them. Every structure has that same count, which stay whole on the slab but are arranged anew, and its energy is taken against the layer alone, as its own search arranged it, which needn't be the lowest way. What is added can squeeze the spectators into the rest of a small cell, which can cost more than on a wide face at this coverage. Only a metal atom that is added, bare or in a complex, may bond to spectators, and not if one of its ligands is their like. Any other bond to one counts as another species, and so as another step. Whether such a layer would form, or last at a process's temperature, isn't tested here.", "the_layer_alone_in_rev-vdW-DF2": {"copies_by_their_bonds": {"O to 2 Mo and 1 Si": 8}}, "known_errors": ["Against 9 binding energies of H, O and small molecules on Ru, Rh and Ir, derived from measurements, the mean absolute error was 0.33 eV (29% of the mean size) in rev-vdW-DF2, 0.49 (43%) in r²SCAN+rVV10, 0.33 (29%) in optB88-vdW and 0.29 (25%) in RPBE. In rev-vdW-DF2, all of them were too strong. RPBE's error is mostly that of NH₃ and two alkanes, which it binds too weakly or not at all. In rev-vdW-DF2, 7 differences between them of over 0.2 eV (0.61 on average) were 25% off, and 100% had the right sign. So rev-vdW-DF2 missed our pass mark (0.2 eV and 25%, with differences under 50% off and 85% right in sign). Trends between faces are barely tested. No measured case had a halogen, a precursor or a large ligand, or was on Mo or a compound.", "That check is of clean faces. Among spectators only two values were checked, water's binding among O on Ru and CO's barrier to burning among O on Rh (with 0.44 of a layer, against the measured 0.5), and the mean absolute error was 0.18 eV (20% of the mean size) in rev-vdW-DF2, 0.33 (37%) in r²SCAN+rVV10, 0.18 (21%) in optB88-vdW and 0.27 (30%) in RPBE. These are too few for a pass.", "A lower arrangement may exist. A fragment that is no step's reactant has seldom had such a start.", "Of 161 random states and tops on covered faces, a search twice as long from another seed found one lower by over 0.1 eV for 29 (18%), by 1.12 eV at most, and only a higher one for 25. It found one for 1 of the 2 that had none.", "In 14 random cases with no spin in the narrower cells, VASP's r²SCAN+rVV10 gave the saddles' heights over their two ends within 0.008 eV of this program's on average (1.0% of their mean size), and 0.04 eV at worst."], "search": "The learned potential PET-MAD relaxed 64 starts, and then 32 changes to the lowest. Some were set aside, as it broke up (9 starts); it bonded to a spectator (5 starts). Another learned potential relaxed the lowest again. DFT relaxed 5 of the proposed structures.", "reaction": "2 HI(g) + SiH4(g) → SiHI2* + 2.5 H2(g)", "its_energy_eV": {"covered": {"rev-vdW-DF2": -3.02, "r²SCAN+rVV10": -3.12, "optB88-vdW": -3.02, "RPBE": -1.69, "range": "1.43 eV, 53% of their mean size (0.10 eV without RPBE)", "signs": "agree"}, "clean": {"rev-vdW-DF2": -3.33, "r²SCAN+rVV10": -3.3, "optB88-vdW": -3.33, "RPBE": -2.11}}, "rise_from_the_clean_face_eV": {"rev-vdW-DF2": 0.31, "r²SCAN+rVV10": 0.18, "optB88-vdW": 0.3, "RPBE": 0.42, "range": "0.24 eV, 79% of their mean size (0.13 eV without RPBE)", "signs": "agree"}, "in_rev-vdW-DF2": {"bonded": "I to 1 Mo (×2); Si to 1 Mo", "bonded_on_the_clean_face": "I to 1 Mo (×2); Si to 1 Mo", "bonds_to_the_slab_Å": {"I1–Mo(s)": [2.98], "Si2–Mo(s)": [2.47], "I4–Mo(s)": [2.97]}, "own_bonds_Å": {"I1–Si2": 2.67, "Si2–H3": 1.51, "Si2–I4": 2.66}, "bader_charge_e": -0.21, "bader_charges_e": {"I1": -0.35, "Si2": 1.1, "H3": -0.62, "I4": -0.35}, "work_function_eV": {"the_layer_alone": 5.3, "with_it": 5.08}, "wavenumbers_cm-1": "37 46 54 74 85 95 211 223 282 606 612 2067", "to_the_nearest_spectators_Å": ["I4–O(l) 3.81", "I4–O(l) 4.19", "I1–O(l) 4.42"], "structure_Å": "I1 0.00 0.00 2.42; Si2 2.60 0.16 1.84; H3 3.08 0.82 3.11; I4 3.40 -2.33 2.35; Mo(s) -0.32 0.31 -0.53; Mo(s) 2.77 0.58 -0.58; Mo(s) 3.60 -2.43 -0.60; O(l) 6.45 -4.02 0.81; O(l) 0.44 -4.65 0.50; O(l) -3.56 -1.73 0.44"}, "doubts": ["Some of these results are doubtful; see the notes after them."], "notes_on_the_results": {"doubts": ["In rev-vdW-DF2 1 of 5 starts of SiHI2* on the clean face didn't stay as they were. The lowest of those became SiI2* + H*, 0.47 eV above the given state, which may be short-lived."]}, "run_times": ["a search for a fragment's layers with the learned potential PET-MAD (104 atoms): 3,660 s on 16 vCPUs (AMD EPYC).", "anneals by molecular dynamics, and relaxations with a learned potential, and not DFT (80 atoms): 89 s on one shared H100.", "relaxations with a learned potential, and not DFT, 2 runs (80 to 84 atoms): 1 to 2 s each on one shared H100.", "rev-vdW-DF2 relaxation of a slab in our DFT code, 10 runs (80 to 84 atoms): 82 to 207 s each on 16 vCPUs (AMD EPYC).", "rev-vdW-DF2 single point on a slab in our DFT code, with a search for lower electronic states, 4 runs (80 to 84 atoms): 67 to 362 s each on 16 vCPUs (AMD EPYC, Intel Xeon).", "a search for a fragment's poses with the learned potential PET-MAD (76 atoms): 358 s on 16 vCPUs (AMD EPYC).", "a search for a fragment's poses among spectators with the learned potential PET-MAD (84 atoms): 470 s on 16 vCPUs (Intel Xeon).", "r²SCAN+rVV10 single point on a slab in our DFT code, with a search for lower electronic states, 2 runs (80 to 84 atoms): 158 to 388 s each on 16 vCPUs (AMD EPYC, Intel Xeon).", "optB88-vdW single point on a slab in our DFT code, with a search for lower electronic states, 2 runs (80 to 84 atoms): 46 to 61 s each on 16 vCPUs (AMD EPYC).", "RPBE single point on a slab in our DFT code, with a search for lower electronic states, 2 runs (80 to 84 atoms): 35 to 64 s each on 16 vCPUs (AMD EPYC).", "rev-vdW-DF2 force constants of an adsorbate by finite differences in our DFT code (84 atoms): 668 s on 16 vCPUs (Intel Xeon)."]}